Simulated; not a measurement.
{"formula": "VPd15Sn4", "space_group": "P4/mmm", "property": "Mössbauer parameters", "of": {"nucleus": "119Sn"}, "method": {"name": "r²SCAN", "program": "dft", "known_error": "In our tests its isomer shifts missed 27 measured ones by 0.12 mm/s on average, and its splittings were typically a quarter off, and too large for tin(II)."}, "notes": ["The parameters are for atoms at rest. Velocities are for the γ ray of 23.87 keV. The splitting has the sign of eQVzz, for the excited level's tabulated quadrupole moment Q of −132 mb (Stone, IAEA, INDC(NDS)-0833, 2021). A site's number counts its element's sites in the structure's order.", "The hyperfine field rests on the calculated magnetic order, leaves out its orbital and dipolar parts, and isn't given as a value. At Sb in Pd₂MnSb it was 15% too large (Phys. Rev. C 13, OSTI 7362589).", "The isomer shift is against CaSnO₃ or SnO₂, from the density at the nucleus by a straight line that is fitted to the measured shifts of 27 sites. How well it ranks similar crystals hasn't been tested.", "Spin–orbit coupling is left out, which can move the gradients at and beside Sn. In our tests it moved some heavy elements' by next to nothing, and Bi's in Bi₂Se₃ by over half.", "The gradients are those of the magnetic state, whose order, uneven filling of the orbitals or slight distortion can give a site a gradient or an asymmetry that the structure's symmetry forbids.", "The remaining notes are on the crystal's structure and ground state.", "r²SCAN can give a metal moments that are too large, or that the real one lacks, and can choose the wrong order."], "caution": "Some of these results are doubtful; see the notes after them.", "values": {"sites": {"Sn1": {"isomer_shift_mm_per_s": 1.71, "quadrupole_splitting_mm_per_s": -0.04, "Vzz_1e21_V_per_m2": 0.52, "asymmetry": 0, "Vzz_axis": "along c", "contact_hyperfine_field_T": null}, "Sn2": {"isomer_shift_mm_per_s": 1.7, "quadrupole_splitting_mm_per_s": null, "contact_hyperfine_field_T": null}}, "mean_isomer_shift_mm_per_s": 1.7}, "structure": {"cell": {"a": 3.98, "c": 19.863}, "sites": [["V", "1a", 0, 0, 0], ["Pd", "1c", 0.5, 0.5, 0], ["Pd", "2e", 0, 0.5, 0.5], ["Pd", "2h", 0.5, 0.5, 0.1958], ["Pd", "2h", 0.5, 0.5, 0.3984], ["Pd", "4i", 0, 0.5, 0.0943], ["Pd", "4i", 0, 0.5, 0.2972], ["Sn", "2g", 0, 0, 0.1968], ["Sn", "2g", 0, 0, 0.399]], "relaxed_in": "r²SCAN", "starting_structure": "a calculated one from the Alexandria database"}, "ground_state": {"method": "r²SCAN", "program": "dft", "energy_above_hull_meV_per_atom": 1, "magnetic_order": "antiferromagnetic"}, "notes_on_the_results": {"notes": ["At Sn1, a coarser mesh of k-points changes the quadrupole splitting by 0.01 mm/s.", "At Sn1 the calculation gives a contact hyperfine field of size 17.8 T.", "At Sn2 the calculation gives a quadrupole splitting of 0.00 mm/s, from Vzz = +0.028 along c and η = 0 (a coarser mesh of k-points changes it by 0.01 mm/s), with Vzz in 10²¹ V/m². The mesh changes the quadrupole splitting by more than its size, so it isn't given as a value.", "At Sn2 the calculation gives a contact hyperfine field of size 0.8 T.", "By Löwdin's projections, Sn1's valence shell holds 1.43 s and 2.49 p electrons, of which the p orbital along the axis of Vzz holds 0.84 electrons, and the two across it 0.83 each on average; Sn2's valence shell holds 1.42 s and 2.48 p electrons, of which the p orbital along the axis of Vzz holds 0.83 electrons, and the two across it 0.82 each on average. These counts move charge from anions to cations, so they compare only between sites with like neighbours, and to about 0.03 electron. In our tests an imbalance of under 0.2 electron followed the gradient poorly. In a few test crystals an s electron was worth about +3.6 mm/s of shift, and a p electron −0.4."]}, "run_times": {"this_property": ["r²SCAN single point with electric field gradients, 2 runs (40 atoms, spin-polarised): 3.2 min (128 k-points) and 4.5 min (243 k-points) on 16 vCPUs (AMD EPYC).", "r²SCAN single point (40 atoms, 392 k-points, spin-polarised): 14 min on 16 vCPUs (Intel Xeon).", "Together these used 5.9 vCPU-hours."]}}